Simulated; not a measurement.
{"formula": "MgAg6Zn2", "space_group": "C2/c", "property": "orbital make-up of the electronic states", "method": {"name": "r²SCAN, with Löwdin's projections of the states", "program": "our DFT code", "known_error": "In our tests on 61 crystals, our DFT code and VASP agreed within 0.05 eV on a centre and 1 point on a share nine times in ten, but another choice of orbitals often changes a share by 10 to 60% of itself, and typically moves a centre by 0.1 eV, or by 0.3 for an early metal's d and 0.7 for a metal's p."}, "notes": ["Our DFT code projects the states on free atoms' orbitals, made orthogonal by Löwdin's method, and our own script averages over energy, so counts and shares are approximate.", "A shell's centre is the mean energy of the middle 80% of its filled states, over all its element's atoms, and its marks are the means around their 10% and 90% points. Its count includes its share of the bonds, so a formally empty shell has one too.", "In our tests against measurement (in arXiv:1505.05245 and arXiv:2007.11150), r²SCAN put the d states of Zn and Cd 1.6 to 3.2 eV too high.", "Energies are from the Fermi level, and states are counted down to −12 eV, or −17 for Zn 3d. A shell may have gaps between its marks, so its centre is a mean and needn't be a level. Weight in a distant band can pull a mark far out, and the centre too.", "Densities of states are of both spins, and are converged to about 5%, except beside narrow peaks and in dips. Those at the Fermi level are averaged over about 0.1 eV, so beside a steep edge they take in its tail."], "caution": "Some of these results are doubtful; see the notes after them.", "structure": {"cell": {"a": 13.113, "b": 9.512, "c": 4.881, "beta": 97.79}, "sites": [["Mg", "4e", 0, 0.1222, 0.25], ["Ag", "8f", 0.0562, 0.3778, 0.5257], ["Ag", "8f", 0.1162, 0.1295, 0.8026], ["Ag", "8f", 0.2287, 0.1229, 0.347], ["Zn", "8f", 0.1636, 0.3711, 0.093]], "relaxed_in": "r²SCAN", "starting_structure": "a calculated one from the Alexandria database"}, "values": {"filled_shells": {"Ag 4d": {"electrons_per_atom": 9.9, "centre_eV": -5.17, "lower_mark_eV": -6.4, "upper_mark_eV": -4.0}, "Zn 3d": {"electrons_per_atom": 10.0, "centre_eV": -7.72, "lower_mark_eV": -7.9, "upper_mark_eV": -7.0}}, "states_at_the_fermi_level_per_eV_per_atom": 0.26, "mean_states_per_eV_per_atom_in_ranges_from_the_fermi_level": {"−1.5 to 0 eV": 0.26, "−0.3 to 0 eV": 0.24, "0 to 0.3 eV": 0.26, "0 to 1.5 eV": 0.24}, "shares_at_the_fermi_level_percent": {"Ag 4d": 9, "the rest": 91}, "states_at_the_fermi_level_per_eV_per_atom_of_its_element": {"Ag 4d": 0.035, "Zn 3d": 0.004}}, "ground_state": {"method": "r²SCAN", "program": "our DFT code", "energy_above_hull_meV_per_atom": 37, "magnetic_order": "none"}, "notes_on_the_results": {"notes": ["Within 1.5 eV of the Fermi level the density of states, per eV and atom and averaged over about 0.1 eV, is highest (0.30) at −0.95 eV. Within 1.5 eV of the Fermi level it is lowest (0.22) at +0.55 eV.", "The rest of the states lies in shells that aren't named, such as most elements' outer s, or in no orbital, as between the atoms. At the Fermi level it is so large that the named shells are a poor description. Most metals' empty p shells aren't projected on, so their neighbours' counts and shares take in part of that weight."]}, "run_times": {"this_property": ["Our DFT code, r²SCAN single point with density of states (18 atoms, 200 k-points, 1,134-point k-mesh for the density of states): 65 s on 16 vCPUs (AMD EPYC)."]}}